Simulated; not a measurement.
{"formula": "LuY3S4", "space_group": "C2/m", "property": "electric field gradients and quadrupole couplings", "method": {"name": "r²SCAN", "program": "dft", "known_error": "In our tests on 74 crystals, 83 quadrupole couplings of various elements lay typically 10% from the measured ones, and within 25% four times in five, though small ones can be far off."}, "notes": ["The gradients are for atoms at rest. Vzz is the tensor's principal value of largest size. A coupling is the size of eQVzz/h, for the isotope's tabulated quadrupole moment Q (Stone, IAEA, INDC(NDS)-0833, 2021). A site's number counts its element's sites in the structure's order.", "Spin–orbit coupling is left out, which can move the gradients at and beside Lu. In our tests it moved some heavy elements' by next to nothing, and Bi's in Bi₂Se₃ by over half."], "caution": "Some of these results are doubtful; see the notes after them.", "values": {"sites": {"Lu": {"Vzz_1e21_V_per_m2": 0.61, "asymmetry": 0.71, "isotope": "175Lu", "quadrupole_coupling_size_MHz": 51.1, "highest_NQR_line_MHz": 10.4}, "Y1": {"Vzz_1e21_V_per_m2": 0.39, "asymmetry": 0.49}, "Y2": {"Vzz_1e21_V_per_m2": -0.19, "asymmetry": 0.88}, "S1": {"Vzz_1e21_V_per_m2": 0.46, "asymmetry": 0.64, "Vzz_axis": "along its bonds to Lu and Y", "isotope": "33S", "quadrupole_coupling_size_MHz": 0.775, "highest_NQR_line_MHz": 0.413}, "S2": {"Vzz_1e21_V_per_m2": -0.39, "asymmetry": 0.85, "Vzz_axis": "towards a neighbouring Y", "isotope": "33S", "quadrupole_coupling_size_MHz": 0.655, "highest_NQR_line_MHz": 0.365}}}, "structure": {"cell": {"a": 12.872, "b": 3.875, "c": 6.722, "beta": 100}, "sites": [["Lu", "2a", 0, 0, 0], ["Y", "2d", 0, 0.5, 0.5], ["Y", "4i", 0.2472, 0, 0.7459], ["S", "4i", 0.1232, 0, 0.367], ["S", "4i", 0.3783, 0, 0.1189]], "relaxed_in": "r²SCAN", "starting_structure": "a guess, made by putting other elements into another crystal's structure, and relaxing or resizing it with learned potentials"}, "ground_state": {"method": "r²SCAN", "program": "dft", "energy_above_hull_meV_per_atom": 2, "magnetic_order": "none"}, "notes_on_the_results": {"notes": ["By Löwdin's projections, S1's p orbital along the axis of Vzz holds 1.57 electrons, and the two across it 1.57 each on average; S2's p orbital along the axis of Vzz holds 1.57 electrons, and the two across it 1.57 each on average. These counts move charge from anions to cations, so they compare only between sites with like neighbours, and to about 0.03 electron. In our tests an imbalance of under 0.2 electron followed the gradient poorly.", "At Lu, Y1 and Y2, a coarser mesh of k-points may change the gradient by up to a quarter, or by 0.04 × 10²¹ V/m² where it is small.", "Where the asymmetry is near 1, Vzz's sign and axis say little."]}, "run_times": {"this_property": ["r²SCAN single point with electric field gradients, 2 runs (8 atoms): 15 s (1,024 k-points) and 40 s (2,592 k-points) on 16 vCPUs (Intel Xeon).", "r²SCAN single point (8 atoms, 588 k-points): 16 s on 16 vCPUs (Intel Xeon).", "Together these used 19 vCPU-minutes."]}}